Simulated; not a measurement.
{"formula": "NiAsS", "space_group": "P2_13", "property": "dilute substitutional solute", "of": {"solute": "Cu"}, "method": {"name": "r²SCAN supercell, relaxed in a fixed cell and corrected for its strain", "program": "dft", "known_error": "In pure non-magnetic metals, plain r²SCAN missed 22 measured heats of solution by 0.13 eV on average and up to 0.5, 32 changes of volume by 0.6 Å³ and up to 3.8, with transition metals' the worst, and 18 bindings with a vacancy by 0.07 eV and up to 0.2, and all three heats at saturation were 0.3 to 0.7 eV too high; no compound was checked; no magnet was checked in this functional."}, "notes": ["One atom of Cu took the place of one of Ni or As or S in a ferromagnetic supercell of 48 atoms that repeats every 9.8 Å, and the atoms were relaxed in the fixed cell. Each of three unlike sites was calculated."], "caution": "Some of these results are doubtful; see the notes after them.", "structure": {"cell": {"a": 5.676}, "sites": [["Ni", "4a", 0.2553, 0.2553, 0.2553], ["As", "4a", 0.6311, 0.6311, 0.6311], ["S", "4a", 0.8649, 0.8649, 0.8649]], "relaxed_in": "r²SCAN", "starting_structure": "a measured one from the Crystallography Open Database"}, "values": {"heat_of_solution_from_its_element_eV": null, "heat_of_solution_at_saturation_eV": null, "change_of_volume_Å3_per_solute_atom": null}, "ground_state": {"method": "r²SCAN", "program": "dft", "energy_above_hull_meV_per_atom": 0, "magnetic_order": "ferromagnetic", "kind_of_order_is_decided_in_this_method": false}, "notes_on_the_results": {"notes": ["With the Cu on Ni, a check fails. It changes the moments of atoms over 5.5 Å away by up to 0.3 μB, so the supercell has left the crystal's magnetic state. So the numbers below are only as calculated, and none counts as a value.", "Its heat of solution on Ni is 0.02 eV, counted from fcc Cu (space group Fm-3m). That is for the growth of the host that favours the solute most, with a chemical potential, counted from the element at 0 K, of −0.81 eV for Ni, in equilibrium with solid As₄S₄ from the Materials Project. The heat would be 0.84 eV on As and 1.14 eV on S, in the growth that favours each. So those differences needn't be site preferences. The Cu prefers the site of Ni to that of As by 0.98 eV where the host is grown poorest in Ni, and the site of Ni to that of As by 0.51 eV where it is poorest in As or S. At saturation the heat on Ni is 0.48 eV, with chemical potentials, counted from the elements at 0 K, of −0.46 eV for Cu and −0.81 eV for Ni, in equilibrium with solid NiAs₂ from the Materials Project, solid As₄S₄ from the Materials Project and solid Cu₉As₄S₁₂ (structure by analogy). That heat depends on how stable solid Cu₉As₄S₁₂ really is, for which only a predicted structure was used. The higher the heat at saturation, the less dissolves.", "With the Cu on Ni, relaxing moves the nearest atoms: 3 S by 0.06 Å outwards; 3 As by 0.06 Å outwards. The Cu stays on the site, and as nearest neighbours has 3 S at 2.40 Å and 3 As at 2.46 Å. By the cell's stress and the host's bulk modulus, each atom of Cu would swell the crystal by 2.8 Å³, or 18% of a mean atom's volume. The Cu has next to no moment. It changes the crystal's net moment by −5.44 μB. The supercell loses most of its net moment, so a lone defect's effect on the moment may be very different.", "On As the Cu would change the volume by −4.0 Å³, and has 1 S at 2.25 Å and 3 Ni at 2.52 Å. On S it would change the volume by −3.0 Å³, and has 4 As at 2.39 to 2.86 Å and 3 Ni at 2.46 Å.", "No site between the atoms was calculated. Each cell was relaxed again after the Cu had been pushed 0.3 Å off its place, so that no symmetry could hold it. That gained no more than 0.02 eV. A lower form may still have been missed. Zero-point motion and the entropy of vibrations are left out.", "The remaining notes are on the crystal's structure and ground state.", "The magnetic order is undecided, since the lowest states are too close to rank with confidence. DFT often gives a metal weak moments that the real one lacks, so this one's may not be real."]}, "run_times": {"this_property": ["Choice of a supercell: 2 s on 16 vCPUs (AMD EPYC).", "r²SCAN single point, 12 runs: from 20 s (12 atoms, 864 k-points, spin-polarised) to 3.4 min (48 atoms, 6×6×6 k-mesh, spin-polarised) on 16 vCPUs (AMD EPYC), summing to 16 min.", "r²SCAN relaxation in a fixed cell, 10 runs (48 atoms, 3×3×3 k-mesh): from 58 s (5 steps) to 3.2 min (spin-polarised, 5 steps) on 16 vCPUs (AMD EPYC), summing to 16 min.", "Together these used 8.5 vCPU-hours.", "Its runs, timed or not, include those on the perfect crystal, but not any shared ones behind its elements' energies and its competing phases."]}}